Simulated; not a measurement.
{"formula": "HgCl", "space_group": "I4/mmm", "property": "relaxed structure and ground state", "method": {"name": "revPBE", "program": "dft", "in_general": "The crystal is relaxed with density functional theory in a plane-wave PAW code, using revPBE, a GGA functional, with spin. DFT starts from a learned potential's guess (PET-MAD or PET-OMat) where that lies near the starting structure, and from the starting structure too where the guess goes far. A few collinear magnetic orders are tried wherever a moment survives, and the relaxation keeps the starting symmetry unless such an order lowers it. All this is at 0 K, for perfectly ordered crystals, without zero-point energy, spin–orbit coupling, a Hubbard U or long-range dispersion forces."}, "caution": "Some of these results are doubtful; see the notes after them.", "structure": {"cell": {"a": 5.548, "c": 11.249}, "sites": [["Hg", "4e", 0, 0, 0.1157], ["Cl", "4e", 0, 0, 0.3277]], "relaxed_in": "revPBE", "starting_structure": "a measured one from the Crystallography Open Database", "before_relaxation": {"space_group": "I4/mmm", "cell": {"a": 4.479, "c": 10.905}, "sites": [["Hg", "4e", 0, 0, 0.119], ["Cl", "4e", 0, 0, 0.3356]]}}, "values": {"volume_Å3_per_atom": 43.29, "density_g_per_cm3": 4.53, "formation_energy_eV_per_atom": -0.497, "band_gap_eV": 3.59, "least_direct_gap_eV": 3.66, "magnetic_order": "none"}, "measured": ["Measured at an unlisted temperature: a = 4.479 Å and c = 10.905 Å (Calos et al., Zeitschrift für Kristallographie 187, 305, 1989; COD 9008395). The relaxed volume is 58.3% larger. In the measured cell, the relaxed fractional coordinates put every atom within 0.09 Å of its measured place."], "notes_on_the_results": {"notes": ["Relaxed HgCl: space group I4/mmm, 4 atoms in the primitive cell, 43.29 Å³ per atom, 4.53 g/cm³", "Neighbours: Hg has 1 Cl at 2.39 Å and 1 Hg at 2.60 Å (Cl–Hg–Hg 180°). Cl has 1 Hg at 2.39 Å.", "The strongest bonds, judged by their lengths, form separate Hg₂Cl₂ groups, and the shortest contact between those is Cl–Cl at 3.88 Å.", "DFT ends in this structure from a learned potential's guess, which lay near the starting structure.", "Formation energy: −0.497 eV per atom, from fcc Hg (space group Fm-3m; revPBE puts this form 1 meV per atom lower than α-Hg) and Cl₂ molecules.", "Magnetism: no moments survive from a start with parallel spins.", "Band gap (revPBE): 3.59 eV, indirect, from the zone-boundary point k = (0.5, 0, 0.5) to a point near k = (0, 0, 0.62). The least direct gap is 3.66 eV, at a point near k = (0.01, 0, 0.67). Here k is in the reciprocal axes of the conventional cell."], "on_the_method": {"caveats": ["Its layers, chains or molecules are all but unbound in this functional, so its volume probably depends on where the relaxation stopped."]}}, "run_times": {"this_calculation": ["revPBE single point (4 atoms, 75 k-points, spin-polarised): 7 s on 4 vCPUs (Intel Xeon).", "revPBE relaxation, 3 runs (4 atoms): from 4 s (75 k-points, 2 steps) to 39 s (75 k-points, 16 steps) on 4 vCPUs (Intel Xeon), summing to 56 s.", "revPBE single point with band energies, 4 runs (4 atoms, 75 k-points): from 3 s (bands at 40 k-points) to 8 s (bands at 10 k-points) on 4 vCPUs, summing to 23 s.", "Together these used 5.7 vCPU-minutes."]}}